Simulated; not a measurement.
{"formula": "CsRbPdBr4", "space_group": "Pmmm", "property": "Bader charges", "method": {"name": "r²SCAN+rVV10, with Bader's analysis of the density", "program": "our DFT code", "known_error": "In our tests on over 100 crystals, our DFT code's and VASP's mean charges of an element differed by 0.01 e in the median, and by about 0.3 e at most, in perchlorates, where our DFT code's match a calculation with all the electrons."}, "notes": ["A Bader charge is not an oxidation state: in a salt it's usually smaller, and in an alloy it also counts how the atoms share the space.", "Our own script averages the atoms' charges, and gives any maximum of the density on a bond between two like atoms of a non-metal or metalloid to those atoms.", "The remaining notes are on the crystal's structure and ground state.", "In our tests on compounds of Rh, Ir, Pd, Pt or Au with oxygen or a halogen, the gap in r²SCAN+rVV10 was typically 30 to 50% narrower than HSE06's, which may itself be too wide."], "structure": {"cell": {"a": 4.602, "b": 7.464, "c": 7.821}, "sites": [["Cs", "1a", 0, 0, 0], ["Rb", "1g", 0, 0.5, 0.5], ["Pd", "1d", 0.5, 0, 0.5], ["Br", "4v", 0.5, 0.2345, 0.2791]], "relaxed_in": "r²SCAN+rVV10", "starting_structure": "a calculated one from the Open Quantum Materials Database"}, "values": {"mean_charges_e": {"Cs": 0.84, "Rb": 0.85, "Pd": 0.44, "Br": -0.53}, "mean_basin_volumes_Å3": {"Cs": 37.5, "Rb": 28.1, "Pd": 24.9, "Br": 38.5}}, "ground_state": {"method": "r²SCAN+rVV10", "program": "our DFT code", "energy_above_hull_meV_per_atom": 16, "magnetic_order": "none"}, "notes_on_the_results": {"notes": ["The basins leave out 9% of the cell, where the density is under 0.001 electrons per bohr³."]}, "run_times": {"this_property": ["Our DFT code, r²SCAN+rVV10 single point with Bader charges (7 atoms, 144 k-points): 27 s on 4 vCPUs (Intel Xeon)."]}}